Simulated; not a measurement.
{"formula": "LiGeSe2", "space_group": "P-1", "property": "point defect", "of": {"defect": "N on Se's site", "site": ["Se", "2i", 0.2945, 0.7849, 0.3965]}, "method": {"name": "r²SCAN supercell at one k-point, searched from several starting structures in PBEsol, corrected for its size, and set against HSE06's band edges", "program": "VASP 6.6.1, with our DFT code for the band edges and the permittivity, and pydefect 0.10.1 for the correction", "known_error": "Twenty-four acceptors' levels were 0.26 eV from measured ones on average, and mostly too deep, and localised holes were up to 0.8 eV too deep; formation energies were 0.5 eV off for Schottky and Frenkel pairs, nearly all in halides, and a like calculation of neutral oxygen vacancies was 0.8 eV off."}, "notes": ["N₂ is taken as no richer than at 1000 K and 1 bar, and all else is at 0 K.", "Only the nearest neighbours are listed, so longer bonds may be left out.", "The remaining notes are on the crystal's structure and ground state.", "The gap in r²SCAN is typically 20 to 30% too narrow, by our tests."], "caution": "Some of these results are doubtful; see the notes after them.", "values": {"host_band_gap_eV": 2.06, "stable_charges": [0, -1], "further_charges_may_be_stable": true, "transition_levels": [{"charges": "0/-1", "above_valence_band_eV": 0.8, "below_conduction_band_eV": 1.26, "kind": "hole localised at the defect"}], "formation_energy_with_fermi_level_at_valence_band_top_eV": {"0": 2.66, "-1": 3.47}, "formation_energy_with_fermi_level_in_mid_gap_eV": 2.44, "growth_for_these_energies": {"favours_the_defect": "most", "chemical_potentials_from_elements_at_0_K_eV": {"N": -1.03, "Se": -0.49}, "in_equilibrium_with": ["elemental Ge", "N₂ gas at 1000 K and 1 bar", "solid Li₄GeSe₄ (structure by analogy)"]}, "unpaired_electrons": {"0": 1, "-1": 0}, "capture_of_a_carrier": {"charge_before": 0, "captures": "electron", "zero_phonon_line_eV": 1.26, "relaxation_energy_eV": 0.91, "mean_phonon_energy_meV": 25, "huang_rhys_factor": 37.1, "classical_barrier_to_nonradiative_capture_eV": 0.03, "emission_peak_if_radiative_eV": null, "emission_width_at_300_K_eV": null}}, "structure": {"cell": {"a": 6.873, "b": 8.739, "c": 10.722, "alpha": 74.21, "beta": 76.09, "gamma": 68.93}, "sites": [["Li", "1a", 0, 0, 0], ["Li", "1f", 0.5, 0, 0.5], ["Li", "2i", 0.0093, 0.3525, 0.6913], ["Li", "2i", 0.4697, 0.3136, 0.176], ["Ge", "2i", 0.0405, 0.0275, 0.2948], ["Ge", "2i", 0.0521, 0.742, 0.5962], ["Ge", "2i", 0.0674, 0.616, 0.947], ["Se", "2i", 0.231, 0.3289, 0.4197], ["Se", "2i", 0.2391, 0.1417, 0.0957], ["Se", "2i", 0.2438, 0.0181, 0.7482], ["Se", "2i", 0.2605, 0.6643, 0.0712], ["Se", "2i", 0.2735, 0.5305, 0.7441], ["Se", "2i", 0.2945, 0.7849, 0.3965]], "relaxed_in": "r²SCAN", "starting_structure": "a measured one from the Crystallography Open Database"}, "ground_state": {"method": "r²SCAN", "program": "our DFT code", "energy_above_hull_meV_per_atom": 0, "magnetic_order": "none"}, "notes_on_the_results": {"notes": ["Charges from +1 to −1 were calculated, in a supercell of 72 atoms whose images lie 11.8 Å apart. There, at one mean-value k-point, away from Γ, VASP relaxed eleven defect structures with PBEsol, and then, with r²SCAN, the best at each charge that the defect held. A relaxation stops, often at its first step in the second functional, once it is predicted to gain under 4 meV more in the first or 8 meV in the second, and that gain is counted. One that runs out of steps may have up to 50 meV left. The size correction (after Kumagai and Oba) uses a static permittivity of 11 to 22 by axis. Of three sites it is on the one that is lowest at a charge of −1, by 0.55 and 0.64 eV in PBEsol. Its other charges were started only there, and on another site its levels may differ. Of the six sites that Se has, only three were calculated.", "Aligned by the mean electrostatic potential, HSE06's valence-band top lies 0.30 eV below r²SCAN's, and its conduction-band bottom 0.20 eV above r²SCAN's, whose gap is 1.56 eV with the supercell's settings. Unless it is said below, a deep level stays put while those edges move, so its depth changes by that edge's shift.", "At the level (0/−1) the hole is localised on a pair of Se that were 3.87 Å apart. Its energy is taken from the orbital that it empties, in the distorted cell with that orbital filled, since r²SCAN would spread it out, and moves with the valence-band top from r²SCAN to HSE06. It isn't known whether the defect can turn positive, since no starting structure put a second hole into the first one's distortion.", "At a charge of −1, it has 2 Ge at 1.83 Å and 1 Li at 2.07 Å, where Se had 2 Ge at 2.40 Å, and lies 0.7 Å off the site. At a charge of 0 the defect has the localised hole. It is shared by two Se, which close from 3.87 to 3.24 Å and hold 47% and 33% of its orbital.", "At a charge of 0 the defect can capture an electron from the conduction-band bottom, which frees 1.26 eV. The atoms then move, by 5.8 amu^½ Å in mass-weighted distance, and give 0.91 eV to phonons, so the emission peaks at 0.35 eV. Of that relaxation, 0.19 eV is the correction for the cell's size, mostly for the ions' polarisation beyond it. The motion and its forces are only those within the cell. By the forces that set off that motion, the phonons' mean energy is 25 meV, and so the Huang–Rhys factor is 37. That makes the band 0.35 eV wide at half its height in the cold, and 0.53 eV at 300 K. The two states' parabolas cross 0.03 eV up, which is the classical barrier to capture without light. Any error in HSE06's gap passes into these energies. Stiff modes rule the phonons' mean energy, so the Huang–Rhys factor is a lower bound. By these energies so much of what the capture frees goes to phonons that it would hardly give light, so its peak and width are only for information. In our tests in GaN, this method's emission peaks were 0.15 to 0.9 eV too low.", "These further numbers aren't settled. A state at a charge of +1 isn't counted, since this method can't put a further, loosely held hole on the same footing as the trapped first one. If it is counted, then by r²SCAN's own states, at +1, 0 and −1, without the trapped one, (+1/0) lies 0.14 eV above the valence-band top.", "By this method a hole also traps itself in the perfect crystal, by 0.41 eV, so no more than the rest of its depth binds it to the defect."]}, "run_times": {"this_property": ["Our DFT code, r²SCAN single point (24 atoms, 18 k-points): 18 s on 4 vCPUs (AMD EPYC).", "Our DFT code, HSE06 single point with band energies (24 atoms, 18 k-points, bands at 4 k-points): 3.5 min on 32 vCPUs (AMD EPYC).", "Our DFT code, r²SCAN single point with band energies (24 atoms, 48 k-points, bands at 4 k-points): 17 s on 16 vCPUs (AMD EPYC).", "Our DFT code, r²SCAN DFPT Γ-point phonons, permittivity and Born charges with their ground state (24 atoms, 30 k-points, further k-points of its own for the field's response): 5.2 min on 16 vCPUs (AMD EPYC).", "Our DFT code, r²SCAN DFPT Γ-point phonons with their ground state (24 atoms, 120 k-points): 8.8 min on 16 vCPUs (AMD EPYC).", "pydefect, finite-size charge corrections, 28 runs: 2 to 4 s each on 4 vCPUs (AMD EPYC), summing to 88 s.", "Its runs, timed or not, include those on the perfect crystal, and any on an element, but not those behind its hull of competing phases."]}}